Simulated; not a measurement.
{"formula": "ZrSb(PO4)3", "space_group": "R3c", "property": "piezoelectric response", "method": {"name": "r²SCAN, from the Berry phases and stresses of strained cells, the Born charges and the vibrations at Γ, at 0 K", "program": "dft", "known_error": "In our tests of r²SCAN on three crystals like wurtzite, d₃₃ was 2 to 20% from the measured one, and a soft crystal's coefficients, or those whose electrons' and atoms' parts largely cancel, can be much further off."}, "notes": ["The values leave out spin–orbit coupling.", "The remaining notes are on the crystal's structure and ground state.", "The gap in r²SCAN is typically 20 to 30% too narrow, by our tests."], "structure": {"cell": {"a": 8.722, "c": 22.303}, "sites": [["Zr", "6a", 0, 0, 0.0009], ["Sb", "6a", 0, 0, 0.2173], ["P", "18b", 0.0627, 0.3733, 0.2795], ["O", "18b", 0.0122, 0.1914, 0.5583], ["O", "18b", 0.0592, 0.1956, 0.2725], ["O", "18b", 0.1318, 0.4555, 0.6232], ["O", "18b", 0.1815, 0.4547, 0.336]], "relaxed_in": "r²SCAN", "starting_structure": "a guess, made by putting other elements into another crystal's structure, and relaxing or resizing it with learned potentials"}, "values": {"largest_longitudinal_e_C_per_m2": null, "largest_longitudinal_d_pC_per_N": null, "largest_shear_d_pC_per_N": null, "size_of_hydrostatic_d_pC_per_N": null, "largest_longitudinal_g_mV_m_per_N": null, "largest_thickness_coupling_k2_percent": null, "largest_shear_thickness_coupling_k2_percent": null, "largest_clamped_film_e31f_C_per_m2": null, "largest_harvesting_figure_GPa": null, "e_C_per_m2": null, "d_pC_per_N": null}, "ground_state": {"method": "r²SCAN", "program": "dft", "energy_above_hull_meV_per_atom": 3, "magnetic_order": "none"}, "notes_on_the_results": {"notes": ["No reliable coefficients were found. A vibration at Γ is imaginary, at 44i cm⁻¹, so in r²SCAN the crystal would distort, unless zero-point motion or heat holds it. The response to a strain is given only at a minimum. That vibration's kinetic energy is 97% O. Moving the atoms along the vibration at 44i cm⁻¹ would lower the space group to R3."]}, "run_times": {"this_property": ["r²SCAN DFPT Γ-point phonons, permittivity and Born charges with their ground state (34 atoms, 25 k-points, further k-points of its own for the field's response): 2.1 min on 16 vCPUs (Intel Xeon)."]}}